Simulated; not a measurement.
{"material": "amorphous SiO₂/largely crystalline HfO₂ with an oxide layer of 50% Pr and 50% Zr", "family": "dipole layers between amorphous silica and largely crystalline hafnia", "design": {"dopant": "Zr", "codopant": "Pr", "share": 50}, "added_cations_1e14_per_cm2": {"Pr": 3.63, "Zr": 3.63}, "method": "Learned potentials made this structure. NEP89 quenched the two films, and PET-MAD relaxed them, and then, with every mass set to 25 u, melted the middle of the stack at 5000 K, held it at 3200 K for 4.5 ps, cooled it to 1400 K in 9 ps and then to 100 K, and relaxed it. r²SCAN in our DFT code at 500 eV (PAW, Γ point, dipole correction) then relaxed it for up to 12 steps, towards 0.12 eV/Å. Atoms tagged 0 stayed where the potentials put them, and those tagged 2 moved as one body. The undoped stacks' and crystalline oxides' values were calculated beforehand in our DFT code, with the same PAW files. A threshold shift is the vacuum step of a blank, which is the same stack with a layer of HfO₂, less this stack's. The learned potential is poor for open 4f shells, so it melted La in place of Pr, and only the DFT relaxation tells the two apart. There Pr is trivalent, with its 4f electrons held in the core, so their levels are left out of the gap.", "check_against_measurements": "This method missed its check: for six elements, differences between mean shifts were 0.32 V off, where 0.25 was allowed and predicting no change gives 0.44. That supports a large change's direction, and not its size. The other quantities are unchecked. No measured shift was compared for Pr. No measured shift was compared for Zr.", "limits": "There is no silicon channel, gate metal or fixed charge, and the layer was put at the interface by hand. The potentials have no explicit long-range electrostatics. PET-MAD's energies favour large dipoles more than r²SCAN's do, so it probably exaggerates differences between layers. The slab's free faces can set its gap. The melt's height is fixed by an assumed volume for each oxide, which the added thickness mostly repeats.", "note": "This is one small glass. Its step scatters from glass to glass by 0.6 to 1.2 V, depending on the layer, so only the mean of many is a prediction. A state's shares are as our DFT code divides it among the atoms, and another division would give other shares.", "caution": "Some of these results are doubtful; see the notes after them.", "zero_of_the_shifts": "The blank only adds HfO₂ to HfO₂, which should shift nothing, yet its vacuum step lies 0.26 ± 0.05 V from that of the stack with no layer, for an unknown cause. So the zero of these shifts is unsure by about that much, and those from the blank were mostly more negative than the measured ones.", "threshold_shift_of_all_cells_V": {"mean": -0.477, "standard_error": 0.066, "cells": 127, "mean_from_the_stack_with_no_layer": -0.214}, "r2SCAN": {"vacuum_step_hafnia_less_silica_eV": -0.409, "slab_gap_eV": 4.063, "highest_filled_state_shares": {"O": 0.95, "Si": 0.0, "Hf": 0.05, "Pr": 0.0, "Zr": 0.0}, "lowest_empty_state_shares": {"O": 0.39, "Si": 0.01, "Hf": 0.28, "Pr": 0.03, "Zr": 0.29}, "threshold_shift_V": -0.557, "largest_force_left_eV_per_angstrom": 0.096, "dopants": {"Pr": {"effective_coordination_number": 5.2, "oxygen_bond_angstrom": 2.404, "share_of_its_oxygens_on_Si": 0.79, "share_of_its_oxygens_on_Hf": 0.21}, "Zr": {"effective_coordination_number": 5.45, "oxygen_bond_angstrom": 2.11, "share_of_its_oxygens_on_Si": 0.15, "share_of_its_oxygens_on_Hf": 0.75}}, "Si_O_Si_bridges": 41, "oxygens_on_one_Si": 14, "O_O_bonds": 0}, "HSE06_on_that_structure": {"vacuum_step_hafnia_less_silica_eV": -0.493, "slab_gap_eV": 5.18}, "structure_from_the_learned_potentials": {"cell_angstrom": [10.5, 10.5, 29.0], "elements": "O Si Si Si O O O Si O O O O O O O Si O O Si Si O O Si O O Si O O Si O Si O Si O Si O O O Si O O O O O Si Si O O O Si O O O O Si O O Si O O O O O Si O Si O Si Si Si O O O O Hf O O O Hf Hf O Hf O Hf Hf O O Hf O O O O Hf O O O O Hf Hf O O O Hf O O Hf O O O O Hf O Hf Hf O O Hf Hf Hf O O O O O O O O O Hf O O Hf Hf Hf Hf O O O O Hf O O O O O Pr Zr O Pr O Pr O Zr O O O O Zr O O Zr Pr O O O O", "tags": "0001010110010101001110110111000101111000000100001001010101111010110001011212121111122222121211121222222211212221121212112122121111212212112221111111111111111111111111", "positions_angstrom": [[7.743, 0.365, 5.427], [9.655, 6.299, 8.046], [7.18, 1.645, 6.302], [8.55, 6.085, 10.918], [1.966, 5.513, 5.629], [2.709, 3.97, 9.556], [10.245, 7.582, 7.261], [2.234, 9.306, 10.193], [1.81, 7.989, 10.97], [6.762, 8.245, 5.233], [7.498, 1.3, 7.88], [9.231, 0.753, 9.664], [8.402, 5.485, 7.395], [6.044, 8.753, 12.311], [0.429, 5.288, 7.968], [8.441, 0.826, 13.675], [3.124, 0.401, 6.654], [3.268, 7.054, 7.392], [2.622, 7.729, 14.663], [3.845, 0.678, 11.797], [6.922, 6.143, 10.745], [9.973, 4.476, 5.676], [5.349, 5.884, 10.85], [4.698, 6.57, 12.139], [5.882, 6.712, 7.22], [2.474, 4.961, 13.702], [8.875, 4.554, 11.228], [9.025, 6.968, 12.202], [1.796, 0.036, 7.524], [5.55, 1.588, 6.103], [4.544, 6.226, 7.978], [3.618, 9.999, 10.697], [3.195, 3.532, 8.07], [9.252, 6.677, 9.564], [3.419, 3.719, 10.974], [8.965, 2.278, 13.168], [2.542, 4.385, 12.169], [1.057, 1.199, 8.418], [6.973, 10.341, 8.429], [4.412, 6.795, 5.093], [4.245, 4.676, 7.596], [9.366, 8.758, 5.242], [4.045, 2.17, 8.179], [4.961, 4.283, 10.942], [7.913, 9.271, 5.822], [8.308, 4.665, 5.998], [7.144, 5.593, 5.194], [2.264, 9.379, 8.569], [1.006, 10.343, 10.728], [2.872, 6.86, 5.814], [5.365, 10.351, 8.071], [4.64, 6.499, 9.547], [7.734, 9.245, 7.471], [2.992, 7.3, 16.163], [6.051, 6.814, 5.608], [3.381, 2.135, 11.228], [7.751, 3.126, 5.972], [6.542, 10.075, 11.589], [8.158, 6.151, 16.576], [4.045, 8.207, 14.004], [6.443, 6.849, 14.122], [1.903, 3.441, 7.058], [3.9, 4.927, 14.414], [0.908, 4.65, 6.535], [5.481, 0.783, 11.881], [5.353, 7.586, 13.228], [0.64, 10.018, 6.552], [0.274, 8.526, 6.061], [4.538, 0.976, 7.221], [0.274, 1.059, 9.841], [1.712, 7.989, 5.423], [7.92, 0.132, 12.25], [2.663, 4.095, 16.756], [2.388, 5.787, 22.085], [10.382, 2.183, 19.761], [10.361, 2.292, 21.879], [4.078, 0.494, 19.78], [2.388, 9.287, 22.088], [5.255, 2.302, 19.652], [5.637, 5.779, 19.464], [6.094, 9.095, 16.006], [2.314, 4.408, 18.72], [8.717, 2.6, 18.649], [3.854, 9.286, 23.486], [6.518, 0.543, 22.384], [7.634, 2.294, 22.086], [5.106, 5.792, 21.902], [6.518, 7.541, 22.384], [8.849, 10.28, 17.077], [5.149, 0.54, 23.858], [3.437, 2.657, 18.907], [7.964, 4.043, 23.902], [0.128, 9.259, 19.585], [5.69, 4.221, 17.895], [0.551, 5.314, 18.116], [7.631, 9.293, 22.089], [9.313, 8.282, 15.571], [3.854, 2.286, 23.486], [9.111, 2.291, 23.466], [10.403, 7.542, 23.833], [7.963, 0.544, 23.901], [10.359, 5.79, 21.879], [3.853, 5.786, 23.484], [5.106, 9.292, 21.902], [6.166, 3.966, 20.325], [2.634, 0.704, 18.435], [2.706, 7.536, 23.902], [1.075, 2.296, 18.102], [2.706, 4.036, 23.902], [5.149, 7.538, 23.859], [1.274, 0.536, 22.367], [6.234, 7.528, 20.325], [4.49, 8.268, 17.028], [1.274, 4.036, 22.364], [6.514, 0.696, 20.252], [2.706, 0.536, 23.907], [0.759, 3.264, 16.253], [9.111, 5.79, 23.466], [4.744, 4.011, 15.986], [0.907, 3.961, 20.246], [10.404, 4.038, 23.835], [0.918, 7.536, 20.229], [10.401, 0.541, 23.834], [5.149, 4.04, 23.86], [3.865, 8.555, 18.865], [5.107, 2.293, 21.903], [9.325, 0.347, 19.883], [3.692, 5.613, 19.314], [5.348, 9.332, 19.864], [5.859, 6.959, 17.684], [2.389, 2.285, 22.088], [9.999, 6.098, 19.565], [1.273, 7.537, 22.364], [9.11, 9.291, 23.466], [7.856, 0.646, 18.579], [7.633, 5.792, 22.087], [6.799, 9.394, 18.451], [0.748, 1.428, 15.526], [7.964, 7.541, 23.901], [6.518, 4.042, 22.385], [10.359, 9.291, 21.879], [6.707, 4.176, 15.528], [1.299, 0.572, 20.134], [2.925, 0.486, 13.079], [7.284, 0.839, 14.773], [8.335, 2.44, 10.895], [0.007, 9.876, 15.916], [9.825, 10.448, 13.906], [0.222, 8.45, 12.517], [1.326, 3.973, 14.351], [1.067, 1.856, 13.083], [0.288, 2.315, 10.871], [5.657, 0.669, 16.022], [6.92, 9.987, 10.013], [9.317, 7.925, 18.734], [1.92, 6.522, 13.75], [6.191, 1.603, 17.763], [7.823, 8.112, 17.005], [8.172, 5.377, 19.128], [4.565, 2.184, 15.406], [7.815, 4.294, 17.412], [8.219, 5.506, 14.365], [1.458, 8.862, 14.631], [9.386, 3.816, 16.132], [3.899, 10.405, 16.949], [1.075, 9.823, 17.815]]}, "structure_after_r2SCAN": {"cell_angstrom": [10.5, 10.5, 29.0], "elements": "O Si Si Si O O O Si O O O O O O O Si O O Si Si O O Si O O Si O O Si O Si O Si O Si O O O Si O O O O O Si Si O O O Si O O O O Si O O Si O O O O O Si O Si O Si Si Si O O O O Hf O O O Hf Hf O Hf O Hf Hf O O Hf O O O O Hf O O O O Hf Hf O O O Hf O O Hf O O O O Hf O Hf Hf O O Hf Hf Hf O O O O O O O O O Hf O O Hf Hf Hf Hf O O O O Hf O O O O O Pr Zr O Pr O Pr O Zr O O O O Zr O O Zr Pr O O O O", "tags": "0001010110010101001110110111000101111000000100001001010101111010110001011212121111122222121211121222222211212221121212112122121111212212112221111111111111111111111111", "positions_angstrom": [[7.743, 0.365, 5.427], [9.655, 6.299, 8.046], [7.18, 1.645, 6.302], [8.633, 6.192, 10.982], [1.966, 5.513, 5.629], [2.771, 3.969, 9.567], [10.245, 7.582, 7.261], [2.32, 9.347, 10.195], [2.001, 8.028, 11.003], [6.762, 8.245, 5.233], [7.498, 1.3, 7.88], [9.274, 0.789, 9.657], [8.402, 5.485, 7.395], [6.39, 8.764, 12.389], [0.429, 5.288, 7.968], [8.813, 0.857, 13.608], [3.124, 0.401, 6.654], [3.268, 7.054, 7.392], [3.016, 7.673, 14.727], [3.979, 0.688, 11.763], [7.031, 6.309, 10.657], [9.973, 4.476, 5.676], [5.472, 5.98, 10.813], [4.89, 6.674, 12.127], [5.882, 6.712, 7.22], [2.859, 4.95, 13.673], [8.817, 4.68, 11.512], [9.219, 7.093, 12.191], [1.796, 0.036, 7.524], [5.55, 1.588, 6.103], [4.544, 6.226, 7.978], [3.716, 10.096, 10.591], [3.195, 3.532, 8.07], [9.339, 6.628, 9.58], [3.592, 3.767, 10.935], [9.25, 2.355, 13.152], [2.741, 4.474, 12.113], [1.057, 1.199, 8.418], [6.973, 10.341, 8.429], [4.412, 6.795, 5.093], [4.245, 4.676, 7.596], [9.366, 8.758, 5.242], [4.045, 2.17, 8.179], [5.122, 4.362, 10.868], [7.913, 9.271, 5.822], [8.308, 4.665, 5.998], [7.144, 5.593, 5.194], [2.264, 9.379, 8.569], [1.079, 10.364, 10.736], [2.872, 6.86, 5.814], [5.365, 10.351, 8.071], [4.675, 6.541, 9.534], [7.734, 9.245, 7.471], [3.366, 7.188, 16.211], [6.051, 6.814, 5.608], [3.585, 2.198, 11.258], [7.751, 3.126, 5.972], [6.73, 10.104, 11.617], [8.659, 6.102, 16.372], [4.494, 8.145, 14.171], [6.807, 6.673, 13.991], [1.903, 3.441, 7.058], [4.331, 4.82, 14.266], [0.908, 4.65, 6.535], [5.607, 0.741, 11.923], [5.719, 7.534, 13.243], [0.64, 10.018, 6.552], [0.274, 8.526, 6.061], [4.538, 0.976, 7.221], [0.318, 1.056, 9.855], [1.712, 7.989, 5.423], [8.09, 0.289, 12.211], [3.228, 4.003, 16.649], [3.0, 5.645, 21.95], [10.983, 2.05, 19.63], [10.973, 2.15, 21.743], [4.666, 0.367, 19.689], [3.0, 9.145, 21.953], [5.823, 2.145, 19.594], [6.226, 5.66, 19.315], [6.621, 9.01, 15.857], [2.938, 4.258, 18.613], [9.355, 2.491, 18.488], [4.466, 9.144, 23.35], [7.13, 0.401, 22.248], [8.246, 2.152, 21.951], [5.718, 5.65, 21.766], [7.13, 7.399, 22.249], [9.403, 10.19, 17.006], [5.761, 0.398, 23.723], [4.043, 2.538, 18.786], [8.576, 3.901, 23.767], [0.688, 9.103, 19.44], [6.266, 4.233, 17.679], [1.065, 5.016, 17.906], [8.243, 9.151, 21.953], [9.811, 8.342, 15.333], [4.466, 2.144, 23.35], [9.723, 2.149, 23.331], [11.015, 7.4, 23.698], [8.575, 0.402, 23.766], [10.971, 5.648, 21.743], [4.465, 5.644, 23.348], [5.718, 9.15, 21.767], [6.765, 3.83, 20.16], [3.209, 0.576, 18.351], [3.318, 7.394, 23.767], [1.688, 2.154, 17.994], [3.318, 3.894, 23.766], [5.761, 7.396, 23.724], [1.886, 0.394, 22.231], [6.832, 7.4, 20.182], [4.999, 8.152, 16.872], [1.886, 3.894, 22.228], [7.113, 0.553, 20.143], [3.318, 0.394, 23.771], [1.224, 3.29, 16.249], [9.723, 5.648, 23.331], [5.253, 3.935, 15.833], [1.51, 3.847, 20.11], [11.016, 3.896, 23.699], [1.494, 7.378, 20.069], [11.014, 0.399, 23.699], [5.761, 3.898, 23.724], [4.424, 8.479, 18.722], [5.719, 2.151, 21.767], [9.916, 0.223, 19.759], [4.278, 5.491, 19.205], [5.941, 9.186, 19.715], [6.372, 6.896, 17.545], [3.001, 2.143, 21.952], [10.592, 5.939, 19.379], [1.885, 7.395, 22.228], [9.722, 9.149, 23.331], [8.435, 0.572, 18.49], [8.245, 5.65, 21.952], [7.364, 9.322, 18.289], [1.101, 1.448, 15.442], [8.576, 7.399, 23.765], [7.13, 3.9, 22.249], [10.971, 9.149, 21.743], [7.201, 4.024, 15.326], [1.894, 0.426, 20.019], [3.033, 0.453, 13.011], [7.798, 0.8, 14.816], [8.483, 2.493, 10.945], [0.528, 9.943, 15.844], [10.226, 10.516, 13.706], [0.51, 8.435, 12.667], [1.739, 3.956, 14.34], [1.297, 1.954, 13.022], [0.369, 2.36, 10.828], [6.162, 0.586, 16.007], [6.981, 9.992, 10.014], [9.921, 7.776, 18.56], [2.308, 6.501, 13.794], [6.755, 1.551, 17.714], [8.352, 8.062, 16.777], [8.757, 5.278, 18.959], [5.087, 2.087, 15.338], [8.349, 4.248, 17.215], [8.643, 5.298, 14.13], [1.918, 8.854, 14.648], [9.864, 3.799, 15.895], [4.422, 10.295, 16.841], [1.612, 9.747, 17.683]]}, "notes_on_the_results": {"known_limit": "Where our DFT code holds a lanthanide's 4f shell in the core, it uses pslibrary's PAW files with an added f projector. That projector was set by agreement with VASP, so a repeat in VASP isn't wholly independent. "}, "run_times": ["melt and quench of 2 cells with the learned potential PET-MAD, 64 runs (166 atoms): 2,256 to 5,454 s each on 4 vCPUs (AMD EPYC, Intel Xeon).", "r²SCAN relaxation in our DFT code, 128 runs (166 atoms): 138 to 1,035 s each on 16 vCPUs (AMD EPYC, Intel Xeon).", "HSE06 single point in our DFT code, 4 runs (166 atoms): 427 to 1,024 s each on 16 vCPUs (AMD EPYC, Intel Xeon)."]}